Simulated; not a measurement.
{"formula": "KBr", "space_group": "Fm-3m", "property": "relaxed structure and ground state", "method": {"name": "HSEsol", "program": "dft", "in_general": "The crystal is relaxed with density functional theory in a plane-wave PAW code, using HSEsol, a hybrid of PBEsol with a quarter of exact exchange at short range, with spin. DFT starts from a learned potential's guess (PET-MAD or PET-OMat) where that lies near the starting structure, and from the starting structure too where the guess goes far. A few collinear magnetic orders are tried wherever a moment survives, and the relaxation keeps the starting symmetry unless such an order lowers it. All this is at 0 K, for perfectly ordered crystals, without zero-point energy, spin–orbit coupling, a Hubbard U or long-range dispersion forces. Here r²SCAN relaxes each crystal first and searches its magnetic orders. HSEsol then relaxes it again on a coarser k-mesh, and its energy is corrected to the usual mesh by the change that r²SCAN shows between the two. In HSE06, where we tested it, that leaves an error of about 2 meV per atom in an insulator, and up to 20 in a metal. Where both functionals give a crystal no moments and a gap of over 0.15 eV, and r²SCAN shows that the coarser mesh displaces its structure, that is corrected in the same way.", "caveats": ["HSEsol keeps HSE06's screening length, which HSE06's authors chose partly by its agreement with 13 solids' measured band gaps, and this crystal may have been among them."]}, "values": {"volume_Å3_per_atom": 35.13, "density_g_per_cm3": 2.81, "formation_energy_eV_per_atom": -1.89, "band_gap_eV": 5.52, "least_direct_gap_eV": 5.52, "magnetic_order": "none"}, "structure": {"cell": {"a": 6.55}, "sites": [["K", "4a", 0, 0, 0], ["Br", "4b", 0.5, 0.5, 0.5]], "relaxed_in": "HSEsol", "starting_structure": "a measured one from the Crystallography Open Database", "before_relaxation": {"space_group": "Fm-3m", "cell": {"a": 6.585}, "sites": [["K", "4a", 0, 0, 0], ["Br", "4b", 0.5, 0.5, 0.5]]}}, "measured": ["Measured at an unlisted temperature: a = 6.600 Å (Wyckoff, Crystal Structures, volume 1, 1963; COD 9008650). The relaxed volume is 2.3% smaller.", "The calculation began from the structure of COD 9009734 (the Crystallography Open Database).", "That cell is probably in kX units, and so 0.2% too short, which makes its volume 0.6% too small."], "notes_on_the_results": {"notes": ["Relaxed KBr: space group Fm-3m, 2 atoms in the primitive cell, 35.13 Å³ per atom, 2.81 g/cm³", "Neighbours: K has 6 Br at 3.27 Å [KBr₆ octahedron]. Br has 6 K at 3.27 Å.", "Formation energy: −1.890 eV per atom, from bcc K (space group Im-3m) and solid Br₂ (space group Cmce).", "Magnetism: no moments.", "r²SCAN had relaxed the crystal to 36.09 Å³ per atom.", "Band gap (HSEsol): 5.52 eV, direct, at Γ. On this structure r²SCAN's gap is 5.14 eV, and direct."]}, "run_times": {"this_calculation": ["r²SCAN single point, 3 runs (2 atoms): from 1 s (5×5×5 k-mesh, spin-polarised) to 1 s (4×4×4 k-mesh) on 4 vCPUs, summing to 3 s.", "r²SCAN relaxation, 2 runs (2 atoms): 2 s (5×5×5 k-mesh, 4 steps) and 2 s (8×8×8 k-mesh, 2 steps) on 4 vCPUs.", "HSEsol relaxation (2 atoms, 4×4×4 k-mesh, 4 steps): 6 s on 16 vCPUs (Intel Xeon).", "r²SCAN single point with band energies, 2 runs (2 atoms, 5×5×5 k-mesh): 1 s (bands at 2 k-points) and 3 s (bands at 47 k-points) on 4 vCPUs (Intel Xeon).", "HSEsol single point (2 atoms, 4×4×4 k-mesh): 17 s on 16 vCPUs (Intel Xeon).", "Together these used 6.9 vCPU-minutes."]}}